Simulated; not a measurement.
{"formula": "Ga2Ge2O7", "space_group": "C2/m", "property": "spin–orbit splittings at the band edges", "method": {"name": "r²SCAN with spin–orbit coupling", "program": "dft", "known_error": "In our tests on 11 semiconductors with no atom heavier than tellurium, r²SCAN's split-off energies were typically 5% under the measured ones (in Carrier and Wei, arXiv:cond-mat/0403409), while its gaps are usually too narrow, and its spin splittings have had only one test against measurement (Sakano et al., arXiv:1205.3005)."}, "notes": ["The bands, and so the gap, were made self-consistent with spin–orbit coupling, with no atom moved.", "The crystal has an inversion, which with time reversal keeps every level twofold, so no band's spins are split.", "Coordinates of k are in the reciprocal axes of the conventional cell.", "The remaining notes are on the crystal's structure and ground state.", "The gap in r²SCAN is typically 20 to 30% too narrow, by our tests."], "caution": "The crystal's structure or ground state is in some doubt; see the notes after the results.", "structure": {"cell": {"a": 6.114, "b": 8.454, "c": 4.888, "beta": 101.78}, "sites": [["Ga", "4g", 0, 0.309, 0], ["Ge", "4i", 0.2488, 0, 0.3944], ["O", "2c", 0, 0, 0.5], ["O", "4i", 0.4291, 0, 0.7354], ["O", "8j", 0.2362, 0.1771, 0.2017]], "relaxed_in": "r²SCAN", "starting_structure": "a calculated one from the Open Quantum Materials Database"}, "values": {"r²SCAN_gap_without_the_coupling_eV": 3.32, "r²SCAN_gap_with_the_coupling_eV": 3.32, "valence_top_at": "near k = (0.34, 0, 0.3)", "conduction_bottom_at": "Γ", "valence_spin_splitting_meV": 0, "valence_spin_splitting_coefficient_α_eV_Å": 0, "conduction_spin_splitting_meV": 0, "conduction_spin_splitting_coefficient_α_eV_Å": 0}, "ground_state": {"method": "r²SCAN", "program": "dft", "energy_above_hull_meV_per_atom": 82, "magnetic_order": "none"}, "notes_on_the_results": {"notes": ["Without the coupling, neither edge is a threefold level that lies clear of the other bands, so no split-off energy is given.", "The remaining notes are on the crystal's structure and ground state.", "Another structure of this formula, one built by analogy in space group C2/c, lies 47 meV per atom below the crystal."]}, "run_times": {"this_property": ["r²SCAN+SOC single point with band energies (11 atoms, 80 k-points, with a search for the band edges over many further k-points): 8 s on 16 vCPUs (AMD EPYC)."]}}